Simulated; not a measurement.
{"title": "Selective deposition: RuO₄ [ruthenium tetroxide] on a layer of the inhibitor benzotriazole on bare Ru(0001)", "layer": {"each_molecule_binds_by": "benzotriazole → C₆H₅N₃*", "molecules_in_the_full_cell": 3, "molecules_per_nm2": 1.9, "note": "The layer is taken as given here, whether or not it would form and last at a process's temperature."}, "notation": "A star marks what is bound to the surface, and an inhibitor's group is written as its formula in square brackets.", "series": [{"series": "Selective deposition: RuO₄ [ruthenium tetroxide] on a layer of benzotriazole on each surface", "what_changes": "the surface"}, {"series": "Selective deposition: each precursor on a layer of benzotriazole on bare Ru(0001)", "what_changes": "the precursor"}, {"series": "Selective deposition: RuO₄ [ruthenium tetroxide] on a layer of each inhibitor on bare Ru(0001)", "what_changes": "the inhibitor"}], "method": {"slab": "The slab was cut from the bulk crystal, with 4 atomic layers. The lowest 2 are held at the bulk's places. Its pattern was then repeated in a wider cell. Learned potentials proposed the layer's packing. For this record DFT relaxed all but the 50 held atoms of the slab's 142 (Ru₁₀₀C₁₈H₁₅N₉), in a periodic cell of 13.49 by 13.49 Å at 120° (1.57 nm²) that is 25 Å high. Those atoms and that height are the full layer's.", "dft": "Plane-wave PAW DFT, with a cutoff of 540 eV (around which the plane waves fade out), a 2×2 mesh of k-points shifted from Γ by 0.5 and 0.5 of a step, Gaussian smearing of 0.2 eV and a dipole correction. Each gas is one molecule in a box, at the same cutoff. Structures were converged on r²SCAN+rVV10's own forces, to 0.05 eV/Å, or at worst 0.1, unless a doubt says otherwise, by our optimiser, in which a learned potential only chooses the next point. Each energy is then a single point with a search for lower electronic states, magnetic ones included. The values in optB88-vdW and rev-vdW-DF2 are such single points on r²SCAN+rVV10's structures, and not those methods' own minima or saddles.", "search": "The structures were proposed by the potential PET-MAD (PET-MAD-S 1.6, learned from r²SCAN without spin), with D3(BJ) added. For binding, the whole precursor was dropped on the layer from up to 32 starts, and the lowest were briefly annealed with the layer. A reaction's own start counts as bound too, unless the potential's way in to it has a hump that would hinder it. A lower start behind such a hump is noted, or listed as a reaction if it binds by over 1.8 eV. Each search's energies count from the lowest, in DFT, of a few forms of the layer alone, among them any lower one that it had itself made. These reactions were searched, unless a note says otherwise: the sort that is fastest on the clean face and up to two others, at the roomiest places that the layer leaves, and the likeliest of a few sorts of attack on the inhibitor. For each, the precursor was lowered into the layer from up to 32 starts, held with its bonds half made, and annealed. The lowest structures were climbed to saddles, or scanned along those bonds. Where the top was low, the precursor was also drawn back out by stages, to look for a higher point on its way in. DFT then converged the best path's top and its products, but didn't follow the path between them. A saddle has a negative curvature in DFT along the reacting bonds, and may have soft unstable motions besides. Where none was reached, the top is a structure that springs held, without the springs' energy, which can lie above or below the true saddle. Where the way in has a top too, the values are for the one whose free energy at 500 K is estimated to be higher, and each rate takes whichever is higher by its own method and temperature. A second learned potential also annealed some of the best structures, and its structure is used where DFT found that clearly lower. A lower pose or path, or another reaction altogether, may exist.", "warnings": "The optimiser's points go through the program's interface for dynamics, which can warn of a trajectory's energy whenever the search jumps to an unrelated structure. A real change of electronic state at a given structure shows against its single point, and is then listed as a doubt.", "states": "All of these are r²SCAN+rVV10's, unless a key names another method. An atom's number is its place in the cell, and a bonded neighbour is any atom within about 1.3 times the sum of the covalent radii, which at a saddle can be a mere contact. Energies count from the surface before the step, with any arriving gas far away. Atoms' moments are Hirshfeld's. The dipole is the whole cell's, and is positive where its positive end is on top. The room above a site is the mean distance to the inhibitors' nearest heavy atom from points 1.5, 3 and 4.5 Å above it, each counted up to 6 Å. Positions are those of the precursor and the atoms that hold it, with the vacuum along +z.", "rates": "Rates are by transition-state theory, from each named method's energies on r²SCAN+rVV10's structures, with a value for each temperature. The spread is the range of the methods' logarithms. rev-vdW-DF2 and optB88-vdW are close kin, so their agreement shows little. Gases are ideal, with their translation, rigid rotation, symmetry number and spin. Vibrations from the clean face are r²SCAN+rVV10's harmonic ones for the same sort of state without the inhibitor, so they leave out any entropy that crowding takes. Estimated vibrations come from a rule of ours, which turns a gas's rigid motions into soft vibrations and is fitted to calculated ones, so their prefactors are only typical ones. On 919 calculated states, most of them outside that fit, it misses the free energy's thermal part by 12% on average (about 13-fold in a rate at 280 °C), and by far more with bulky ligands, so it's shifted to match a like calculated state where there is one. Every site is taken to cover 0.2 nm², to match the calculated one, to ignore its neighbours and to trap each molecule that strikes it while it's empty. Desorption follows from that by detailed balance. “At once” marks a constant over kT/h, about 10¹³ s⁻¹, where this theory fails and no spread is given. A reaction's rate is how fast an unreacted site is converted for good, if that were its only reaction. A product can fall back until its by-product leaves, or until a further step uses it up, which is assumed to take a second. Only the time that a site spends unreacted is counted, so a rate can exceed that step's. A reaction with no barrier, whose product lies below the bound molecule, is taken straight from the gas, with no wait as that molecule, so its rate is an upper limit. The rate includes the wait for a molecule, so it can't exceed the collisions, and methods that all reach that limit may still differ on the barrier. Tunnelling, other conformers and a weakly bound molecule's free gliding are left out, so the spread isn't the whole error. These are single steps on an ideal face, and not rates of growth."}, "known_errors": ["This method's transition states missed our check against measurements: r²SCAN+rVV10 put 18 of 19, mostly of small molecules on silicon and metals, lower against the gas than experiments do, and was off by 0.38 eV on average (76% of their mean size, or 3.7 decades in a rate at 250 °C), and rev-vdW-DF2 by 0.30 eV (59%). A second check judged r²SCAN+rVV10's mean errors by pass marks that we fixed beforehand. Its measurements are mostly of small molecules, and its desorptions mostly of weakly bound ones, near 200 K. The 55 free-energy barriers to desorption from metals were 22% off, mostly too high, which passes, but is no better than guessing one value for all (rev-vdW-DF2 was 30% off, mostly too low, and misses). Without Au and Ag r²SCAN+rVV10's error is 32%, which would miss. The 31 on bare oxides and graphite were 18% off, which passes (rev-vdW-DF2 was 29% off, and misses). The 20 prefactors of desorption were 1.5 decades off, mostly too high, which only just passes, but is no better than guessing one value for all. The 16 free-energy barriers to a first reaction on metals were 26% off, mostly too low, which misses (rev-vdW-DF2 was 26% off, mostly too low, and misses). The 14 free-energy barriers to a layer's decomposition on metals were 51% off, mostly too high, which misses, and is no better than guessing one value for all (rev-vdW-DF2 was 50% off, and misses). The worst was four times too high, in a perfect layer that left its fragments no free site, and 3 more layers gave no value. The 10 chances that a precursor reacts at a collision were 4.2 decades off, too high in 8, which misses, and is no better than guessing one value for all (rev-vdW-DF2 was 4.0 decades off, too high in 8, and misses). About half of those references are our estimates from the dose that saturates a face, whereas the calculation is for its best site. The 12 chances that H₂ or CH₄ reacts at a collision with a metal were 1.6 decades off, too high in 12, which passes (rev-vdW-DF2 was 1.0 decades off, too high in 10, and passes). The 43 full layers' densities were 27% off, which misses. On metals the outcome was right for 42 of 43 molecules that react on heating, and 18 of 27 that leave whole, which misses. Another 5 of its slowest cases hadn't ended. No rate was checked for a precursor of Mo, Ru or Hf, on a native oxide, or for any precursor on a layer.", "The layer is one packing in a small periodic cell, on an ideal slab, and a missing molecule repeats in every cell. A real layer has a range of gaps, and boundaries and dirt, and can spread aside to make room. A co-reactant can also change it, as by hydrolysing a silane's remaining ligands. So these numbers don't say whether a real film grows. No barrier in a layer has been checked against a measurement.", "Forty cases on layers were searched again, from another seed and with twice the effort. In r²SCAN+rVV10, 76 bound states moved by 0.06 eV on average (5% of the binding), and three were lower by 0.2 to 0.9 eV. 126 reactions' tops moved by 0.15 eV (13% of their mean distance from the gas's level): 12 were lower by 0.2 to 1.3 eV, and 14 higher by 0.2 to 1.0. So the fastest rate at 250 °C moved over a hundredfold on 17 of 75 faces. Both searches share their potentials and their rules for sites, and can miss the same path.", "Outside the rates, energies are electronic ones, extrapolated to no smearing, with no zero-point, thermal or entropy terms and no spin–orbit coupling. They hold for this slab and coverage, and the slab's size wasn't varied for this case.", "These are calculated steps on ideal slabs, and no forecast of whether or where a film grows, even where the methods agree. A rule that we built on such steps called 22 of 50 published cases of selective deposition rightly (44%), where always saying “no selectivity” gets 25."], "on_the_full_layer": {"the_layer_alone": {"room_above_the_roomiest_site_Å": 3.6, "work_function_eV": 3.74, "dipole_e_Å": 1.2}, "binding": {"value": {"quantity": "adsorption energy of the whole precursor, which is negative where it binds", "eV": {"r²SCAN+rVV10": -3.82, "optB88-vdW": -3.67, "rev-vdW-DF2": -3.28}, "agreement": "The slab's 3 methods with dispersion agree on the sign, and span 0.54 eV, or 14% of r²SCAN+rVV10's value."}, "held_by": "bonding of its O to the face's Ru and bonding of its Ru to the face's Ru", "shortest_distances_Å": {"its O to the face's Ru": 1.94}, "height_of_its_Ru_above_the_undisturbed_layer's_highest_heavy_atom_Å": -1.0, "bader_charge_of_the_bound_molecule_e": -1.65}, "reactions": [{"sort": "scission of its Ru–O bond", "equation": "RuO₄ → RuO₃* + O*"}, {"sort": "the reaction of a pose as DFT relaxed it", "equation": "RuO₄ → its products* (Ru–O parted)", "outcome": "A pose that the learned potential had reached from the gas, with springs keeping the precursor whole, reacted as DFT relaxed it. No barrier before that pose was searched for.", "values": [{"quantity": "reaction energy with all the products on the surface, from the layer and the gas apart", "eV": {"r²SCAN+rVV10": -5.19, "optB88-vdW": -4.69, "rev-vdW-DF2": -4.57}, "agreement": "The slab's 3 methods with dispersion agree on the sign, and span 0.62 eV, or 12% of r²SCAN+rVV10's value."}], "states": [{"state": "the products on the surface", "energy_eV": -5.19, "height_of_its_Ru_above_the_undisturbed_layer's_highest_heavy_atom_Å": -1.3, "bonded_neighbours_Å": {"Ru143": "O147 1.69, O146 1.82, O145 1.84, Ru96 2.55, Ru80 2.71, Ru100 2.97"}, "bader_charges_e": {"Ru143": 1.46}, "work_function_eV": 4.1, "dipole_e_Å": 0.88}], "positions_Å": {"the products on the surface": "Ru80 8.09 12.54 12.34; Ru91 8.13 7.77 12.32; Ru92 5.35 7.76 12.43; Ru96 6.73 10.15 12.35; Ru100 9.49 10.14 12.41; Ru143 7.64 11.04 14.56; O144 6.80 8.55 13.55; O145 9.22 10.10 14.38; O146 8.14 12.77 14.28; O147 6.38 10.71 15.63"}}], "not_searched": ["No further reaction was searched, since in the learned potential the precursor reacts freely with the face itself."], "note_on_the_rates": "The bound precursor hardly leaves at these temperatures, so its metal is taken up however slowly it then reacts.", "rates": {"celsius": [150, 250, 350], "gas_pressure_Pa": 10, "log10_collisions_with_a_site_per_second": [4.3, 4.3, 4.2], "the_whole_molecule": {"vibrations": "estimated", "entropy_of_adsorption_J_per_mol_K_at_250_C_and_1_bar": -185, "desorption": {"log10_prefactor_per_second_at_250_C": 17.7, "arrhenius_activation_energy_eV_at_250_C": {"r²SCAN+rVV10": 3.81, "rev-vdW-DF2": 3.27, "optB88-vdW": 3.65}, "log10_rate_constant_per_second": {"r²SCAN+rVV10": [-27.6, -18.9, -13.1], "rev-vdW-DF2": [-21.2, -13.7, -8.7], "optB88-vdW": [-25.8, -17.5, -11.8], "spread": [6.4, 5.2, 4.4]}}, "log10_share_of_sites_taken_if_it_did_not_react": {"r²SCAN+rVV10": [0.0, 0.0, 0.0], "rev-vdW-DF2": [0.0, 0.0, 0.0], "optB88-vdW": [0.0, 0.0, 0.0], "spread": [0.0, 0.0, 0.0]}}, "reactions": [{"equation": "RuO₄ → RuO₃* + O*"}, {"equation": "RuO₄ → its products* (Ru–O parted)", "note": "No barrier was found on the path to its product, so its rate is an upper limit.", "vibrations": "estimated", "log10_chance_that_a_colliding_molecule_reacts_before_it_leaves": {"r²SCAN+rVV10": [0.0, 0.0, 0.0], "rev-vdW-DF2": [0.0, 0.0, 0.0], "optB88-vdW": [0.0, 0.0, 0.0], "spread": [0.0, 0.0, 0.0]}, "log10_rate_per_site_per_second_if_it_were_the_only_reaction": {"r²SCAN+rVV10": [4.3, 4.3, 4.2], "rev-vdW-DF2": [4.3, 4.3, 4.2], "optB88-vdW": [4.3, 4.3, 4.2], "spread": [0.0, 0.0, 0.0]}}]}}, "on_the_layer_with_one_molecule_missing": {"the_layer_alone": {"room_above_the_roomiest_site_Å": 4.6, "work_function_eV": 4.04, "dipole_e_Å": 0.96}, "binding": {"value": {"quantity": "adsorption energy of the whole precursor, which is negative where it binds", "eV": {"r²SCAN+rVV10": -4.45, "optB88-vdW": -4.0, "rev-vdW-DF2": -3.89}, "agreement": "The slab's 3 methods with dispersion agree on the sign, and span 0.56 eV, or 13% of r²SCAN+rVV10's value."}, "held_by": "bonding of its O to the face's Ru", "shortest_distances_Å": {"its O to the face's Ru": 1.95}, "height_of_its_Ru_above_the_undisturbed_layer's_highest_heavy_atom_Å": 0.5, "bader_charge_of_the_bound_molecule_e": -1.4, "notes": ["In optB88-vdW the atoms' moments differ much from r²SCAN+rVV10's in the bound precursor.", "In rev-vdW-DF2 the atoms' moments differ much from r²SCAN+rVV10's in the bound precursor."]}, "reactions": [{"sort": "scission of its Ru–O bond", "equation": "RuO₄ → RuO₃* + O*"}, {"sort": "the reaction of a pose as DFT relaxed it", "equation": "RuO₄ → its products* (Ru–O parted)", "outcome": "A pose that the learned potential had reached from the gas, with springs keeping the precursor whole, reacted as DFT relaxed it. No barrier before that pose was searched for.", "values": [{"quantity": "reaction energy with all the products on the surface, from the layer and the gas apart", "eV": {"r²SCAN+rVV10": -5.5, "optB88-vdW": -4.84, "rev-vdW-DF2": -4.8}, "agreement": "The slab's 3 methods with dispersion agree on the sign, and span 0.70 eV, or 13% of r²SCAN+rVV10's value."}], "states": [{"state": "the products on the surface", "energy_eV": -5.5, "height_of_its_Ru_above_the_undisturbed_layer's_highest_heavy_atom_Å": -0.1, "bonded_neighbours_Å": {"Ru129": "O133 1.69, O131 1.85, O130 1.95, Ru83 2.52, Ru79 2.63, Ru84 2.78"}, "bader_charges_e": {"Ru129": 1.33}, "work_function_eV": 4.4, "dipole_e_Å": 0.64}], "positions_Å": {"the products on the surface": "Ru79 4.03 0.79 12.45; Ru80 1.32 0.71 12.37; Ru83 5.41 3.14 12.37; Ru84 2.59 3.14 12.34; Ru88 4.03 5.37 12.35; Ru100 2.70 -1.50 12.34; Ru129 4.23 2.45 14.48; O130 4.81 4.23 13.97; O131 2.48 3.00 14.28; O132 2.67 -0.02 13.71; O133 4.93 1.52 15.70"}}], "not_searched": ["No further reaction was searched, since in the learned potential the precursor reacts freely with the face itself."], "note_on_the_rates": "The bound precursor hardly leaves at these temperatures, so its metal is taken up however slowly it then reacts.", "rates": {"celsius": [150, 250, 350], "gas_pressure_Pa": 10, "log10_collisions_with_a_site_per_second": [4.3, 4.3, 4.2], "the_whole_molecule": {"vibrations": "estimated", "entropy_of_adsorption_J_per_mol_K_at_250_C_and_1_bar": -185, "desorption": {"log10_prefactor_per_second_at_250_C": 17.7, "arrhenius_activation_energy_eV_at_250_C": {"r²SCAN+rVV10": 4.43, "rev-vdW-DF2": 3.88, "optB88-vdW": 3.99}, "log10_rate_constant_per_second": {"r²SCAN+rVV10": [-35.1, -25.0, -18.2], "rev-vdW-DF2": [-28.5, -19.6, -13.6], "optB88-vdW": [-29.8, -20.7, -14.5], "spread": [6.6, 5.4, 4.6]}}, "log10_share_of_sites_taken_if_it_did_not_react": {"r²SCAN+rVV10": [0.0, 0.0, 0.0], "rev-vdW-DF2": [0.0, 0.0, 0.0], "optB88-vdW": [0.0, 0.0, 0.0], "spread": [0.0, 0.0, 0.0]}}, "reactions": [{"equation": "RuO₄ → RuO₃* + O*"}, {"equation": "RuO₄ → its products* (Ru–O parted)", "note": "No barrier was found on the path to its product, so its rate is an upper limit.", "vibrations": "estimated", "log10_chance_that_a_colliding_molecule_reacts_before_it_leaves": {"r²SCAN+rVV10": [0.0, 0.0, 0.0], "rev-vdW-DF2": [0.0, 0.0, 0.0], "optB88-vdW": [0.0, 0.0, 0.0], "spread": [0.0, 0.0, 0.0]}, "log10_rate_per_site_per_second_if_it_were_the_only_reaction": {"r²SCAN+rVV10": [4.3, 4.3, 4.2], "rev-vdW-DF2": [4.3, 4.3, 4.2], "optB88-vdW": [4.3, 4.3, 4.2], "spread": [0.0, 0.0, 0.0]}}]}}, "run_times": ["annealing of the layer with the learned potential PET-MAD and D3(BJ), 2 runs (128 to 142 atoms): 320 to 391 s each on 16 vCPUs (AMD EPYC).", "search for the precursor's poses on the layer with the learned potential PET-MAD and D3(BJ), 2 runs (133 to 147 atoms): 655 to 1,028 s each on 16 vCPUs (AMD EPYC).", "search for the precursor's reaction in the layer with the learned potential PET-MAD and D3(BJ), 2 runs (133 to 147 atoms): 2,756 to 3,087 s each on 16 vCPUs (AMD EPYC).", "r²SCAN+rVV10 relaxation of a molecule in the DFT code, with the learned potential PET-MAD choosing the steps (5 atoms): 27 s on 8 vCPUs (AMD EPYC).", "r²SCAN+rVV10 single point of a molecule in the DFT code, with a search for lower electronic states (5 atoms): 35 s on 8 vCPUs (AMD EPYC).", "r²SCAN+rVV10 relaxation, with the learned potential PET-MAD choosing the steps, 11 runs (128 to 147 atoms): 79 to 1,514 s each on 16 vCPUs (AMD EPYC, Intel Xeon).", "anneals by molecular dynamics, and relaxations with a learned potential, and not DFT, 4 runs (133 to 147 atoms): 145 to 196 s each on one shared H100.", "r²SCAN+rVV10 single point, with a search for lower electronic states, 10 runs (128 to 147 atoms): 1,999 to 10,558 s each on 16 vCPUs (AMD EPYC, Intel Xeon).", "r²SCAN+rVV10 search for a saddle in the DFT code, with the learned potential PET-MAD choosing the steps, 4 runs (133 to 147 atoms): 1,452 to 7,784 s each on 16 vCPUs (AMD EPYC, Intel Xeon).", "r²SCAN+rVV10 search for a saddle in the DFT code, with the learned potential PET-MAD choosing the steps (147 atoms): 5,306 s on 32 vCPUs (Intel Xeon).", "r²SCAN+rVV10 single point, with a search for lower electronic states, 3 runs (133 to 147 atoms): 590 to 1,001 s each on 32 vCPUs (AMD EPYC, Intel Xeon).", "r²SCAN+rVV10 relaxation, with the learned potential PET-MAD choosing the steps, 2 runs (133 to 147 atoms): 588 to 2,026 s each on 32 vCPUs (AMD EPYC, Intel Xeon).", "rev-vdW-DF2 single point, with a search for lower electronic states, 5 runs (128 to 147 atoms): 490 to 3,758 s each on 16 vCPUs (AMD EPYC, Intel Xeon).", "optB88-vdW single point, with a search for lower electronic states, 5 runs (128 to 147 atoms): 542 to 1,907 s each on 16 vCPUs (AMD EPYC, Intel Xeon).", "rev-vdW-DF2 single point of a molecule in the DFT code, with a search for lower electronic states (5 atoms): 14 s on 8 vCPUs (AMD EPYC).", "optB88-vdW single point of a molecule in the DFT code, with a search for lower electronic states (5 atoms): 13 s on 8 vCPUs (AMD EPYC).", "rev-vdW-DF2 single point, with a search for lower electronic states, 5 runs (133 to 147 atoms): 309 to 433 s each on 32 vCPUs (AMD EPYC, Intel Xeon).", "optB88-vdW single point, with a search for lower electronic states, 5 runs (133 to 147 atoms): 312 to 1,259 s each on 32 vCPUs (AMD EPYC, Intel Xeon)."]}